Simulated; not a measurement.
{"formula": "Ac2N2Se", "space_group": "C2/c", "property": "spin–orbit splittings at the band edges", "method": {"name": "r²SCAN with spin–orbit coupling", "program": "dft", "known_error": "In our tests on 11 semiconductors with no atom heavier than tellurium, r²SCAN's split-off energies were typically 5% under the measured ones (in Carrier and Wei, arXiv:cond-mat/0403409), while its gaps are usually too narrow, and its spin splittings have had only one test against measurement (Sakano et al., arXiv:1205.3005)."}, "notes": ["The bands, and so the gap, were made self-consistent with spin–orbit coupling, with no atom moved.", "The crystal has an inversion, which with time reversal keeps every level twofold, so no band's spins are split.", "Coordinates of k are in the reciprocal axes of the conventional cell."], "values": {"r²SCAN_gap_without_the_coupling_eV": 0.97, "r²SCAN_gap_with_the_coupling_eV": 0.98, "valence_top_at": "near k = (0.99, 0.43, 0)", "conduction_bottom_at": "zone-boundary point k = (1, 0, 0)", "valence_spin_splitting_meV": 0, "valence_spin_splitting_coefficient_α_eV_Å": 0, "conduction_spin_splitting_meV": 0, "conduction_spin_splitting_coefficient_α_eV_Å": 0}, "structure": {"cell": {"a": 14.716, "b": 4.397, "c": 6.964, "beta": 100.77}, "sites": [["Ac", "8f", 0.1469, 0.2141, 0.1486], ["N", "8f", 0.2228, 0.3665, 0.5293], ["Se", "4e", 0, 0.7193, 0.25]], "relaxed_in": "r²SCAN", "starting_structure": "a calculated one from the Open Quantum Materials Database"}, "ground_state": {"method": "r²SCAN", "program": "dft", "energy_above_hull_meV_per_atom": 0, "magnetic_order": "none"}, "notes_on_the_results": {"notes": ["Without the coupling, neither edge is a threefold level that lies clear of the other bands, so no split-off energy is given.", "The remaining notes are on the crystal's structure and ground state.", "At its size, the gap in r²SCAN is typically 20 to 40% too narrow, by our tests, and can be under half the real one."]}, "run_times": {"this_property": ["r²SCAN+SOC single point with band energies (10 atoms, 72 k-points, with a search for the band edges over many further k-points): 7.9 min on 16 vCPUs (Intel Xeon)."]}}